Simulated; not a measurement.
{"formula": "Ba2Sn", "space_group": "Fm-3m", "property": "band gap", "method": {"name": "HSE06, without phonons or spin–orbit coupling, but for the values that name the coupling", "program": "dft", "known_error": "In our tests on 27 semiconductors to which it gave under 1 eV, HSE06 missed the measured gap by 0.2 eV on average."}, "notes": ["The change that spin–orbit coupling makes to the gap is from HSE06 made self-consistent with it.", "In our tests on 16 gaps under 4 eV, HSE06 with the coupling was 0.2 eV narrower than measured on average, and it can be 1 eV narrower in an ionic crystal."], "caution": "The crystal's structure or ground state is in some doubt; see the notes after the results.", "structure": {"cell": {"a": 8.425}, "sites": [["Ba", "8c", 0.25, 0.25, 0.25], ["Sn", "4a", 0, 0, 0]], "relaxed_in": "r²SCAN", "starting_structure": "a calculated one from the Alexandria database"}, "values": {"band_gap_eV": 0.53, "gap_type": "direct", "valence_top_at": "X", "conduction_bottom_at": "X", "least_direct_gap_eV": 0.53, "band_gap_with_spin_orbit_eV": 0.48, "least_direct_gap_with_spin_orbit_eV": 0.48}, "ground_state": {"method": "r²SCAN", "program": "dft", "energy_above_hull_meV_per_atom": 44, "band_gap_eV": 0.33, "band_gap_with_spin_orbit_eV": 0.3, "magnetic_order": "none"}, "notes_on_the_results": {"notes": ["The coupling changes the ground state's gap by at most a third, and on average narrows its direct gaps by under a third of the least one, so the bands are taken not to be inverted by it.", "The remaining notes are on the crystal's structure and ground state.", "The crystal lies 44 meV per atom above another structure of this formula, one from the Materials Project in space group Pnma."]}, "run_times": {"this_property": ["HSE06 single point with band energies (3 atoms, 5×5×5 k-mesh, bands at 2 k-points): 9 s on 16 vCPUs (AMD EPYC).", "HSE06+SOC single point with band energies, 2 runs (3 atoms, 5×5×5 k-mesh): 38 s (bands at 1 k-point) and 57 s (bands at 3 k-points) on 16 vCPUs (AMD EPYC).", "Together these used 28 vCPU-minutes."]}}